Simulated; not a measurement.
{"formula": "Ag2HgGeO4", "space_group": "Fmm2", "property": "phonon spectrum", "method": {"name": "harmonic phonons by finite displacements in r²SCAN", "program": "Our DFT code for the forces and phonopy 4.13 for the interpolation, with our own scripts for the force constants and sums", "known_error": "In our tests of r²SCAN, 11 of 136 crystals with a measured structure had an imaginary mode, and in 7 crystals whose lowest mode was at 20i to 73i cm⁻¹, VASP's lay within 9 cm⁻¹ of it."}, "notes": ["The force constants are from frozen waves at 8 distinct wavevectors, on a superlattice that is at least 12 Å across. The softest waves were calculated again with more k-points.", "The electrons are smeared by 0.15 eV, which weakens any anomaly that comes from the Fermi surface.", "The zone's boundary is listed only where a wave doubles the cell.", "In a metal an imaginary mode can depend on the functional: in our test on a compound without moments, one of about 70i cm⁻¹ in r²SCAN was a real 75 in PBEsol.", "The k-points can move a metal's low modes far: in our tests a denser mesh raised one by half in one metal, and made a large imaginary one real in another.", "The dispersion's lines are in the reciprocal axes of the conventional cell, and run from Γ up to the wave that doubles the primitive cell. A point with * is interpolated, which is least sure for the lowest branches, and can make a real mode imaginary.", "A negative frequency is an imaginary one.", "Wavevectors q are in the reciprocal axes of the conventional cell.", "The values leave out spin–orbit coupling.", "The remaining notes are on the crystal's structure and ground state.", "r²SCAN puts Cu's and Ag's filled d levels too high, so such a compound's gap is typically 0.8 to 1.5 eV too narrow, and can close."], "caution": "Some of these results are doubtful; see the notes after them.", "values": {"has_imaginary_modes": true, "most_imaginary_frequency_cm-1": -34, "most_imaginary_at": "q = (0, 0, 1)", "highest_frequency_cm-1": 733, "optical_frequencies_at_gamma_cm-1": [-17, 10, 32, 40, 42, 85, 125, 163, 174, 244, 255, 306, 321, 351, 371, 374, 422, 652, 691, 698, 733], "frequencies_at_zone_boundary_cm-1": {"q = (0, 0, 1)": [-34, 12, 15, 33, 41, 47, 55, 56, 123, 146, 155, 173, 241, 253, 305, 320, 353, 375, 399, 427, 653, 699, 709, 731], "q = (0, 1, 0)": [-32, -17, 17, 20, 27, 40, 62, 86, 95, 163, 168, 183, 208, 240, 275, 335, 359, 362, 399, 408, 664, 703, 710, 731], "q = (1/2, 1/2, 1/2)": [-27, -24, 32, 35, 42, 55, 74, 90, 119, 148, 160, 182, 206, 225, 298, 327, 332, 369, 392, 443, 677, 692, 719, 730], "q = (1, 0, 0)": [-27, -20, 21, 31, 34, 41, 52, 80, 96, 150, 165, 176, 221, 264, 280, 333, 335, 360, 405, 408, 662, 703, 707, 730]}, "dispersion_cm-1": {"(ζ, 0, 0)": {"ζ = 0": [-17, 0, 0, 0, 10, 32, 40, 42, 85, 125, 163, 174, 244, 255, 306, 321, 351, 371, 374, 422, 652, 691, 698, 733], "ζ = 1/4*": [-15, -10, -9, 10, 31, 33, 56, 60, 79, 138, 169, 170, 243, 247, 304, 331, 346, 371, 381, 418, 654, 691, 704, 732], "ζ = 1/2*": [-22, -11, 16, 18, 33, 44, 68, 80, 82, 152, 166, 182, 219, 252, 297, 339, 346, 366, 393, 411, 657, 692, 715, 730], "ζ = 3/4*": [-26, -15, 19, 27, 34, 49, 57, 81, 93, 160, 167, 172, 215, 259, 286, 336, 345, 358, 402, 409, 661, 696, 715, 729], "ζ = 5/6*": [-27, -18, 20, 29, 34, 46, 54, 80, 95, 158, 163, 174, 218, 261, 283, 336, 339, 359, 404, 408, 662, 698, 713, 729], "ζ = 1": [-27, -20, 21, 31, 34, 41, 52, 80, 96, 150, 165, 176, 221, 264, 280, 333, 335, 360, 405, 408, 662, 703, 707, 730]}, "(0, ζ, 0)": {"ζ = 0": [-17, 0, 0, 0, 10, 32, 40, 42, 85, 125, 163, 174, 244, 255, 306, 321, 351, 371, 374, 422, 652, 691, 698, 733], "ζ = 1/4*": [-26, 8, 13, 15, 36, 39, 56, 73, 78, 132, 168, 178, 240, 247, 303, 325, 341, 347, 394, 434, 671, 690, 699, 732], "ζ = 1/2": [-24, 12, 12, 18, 39, 50, 66, 83, 106, 146, 171, 187, 223, 236, 274, 315, 348, 362, 396, 441, 683, 701, 706, 731], "ζ = 3/4*": [-29, -8, 7, 20, 41, 56, 61, 89, 96, 160, 171, 195, 201, 236, 291, 296, 356, 371, 397, 427, 671, 703, 711, 733], "ζ = 11/12*": [-32, -16, 13, 20, 36, 41, 62, 85, 96, 163, 169, 184, 207, 239, 278, 327, 358, 366, 398, 411, 665, 703, 710, 732], "ζ = 1": [-32, -17, 17, 20, 27, 40, 62, 86, 95, 163, 168, 183, 208, 240, 275, 335, 359, 362, 399, 408, 664, 703, 710, 731]}, "(0, 0, ζ)": {"ζ = 0": [-17, 0, 0, 0, 10, 32, 40, 42, 85, 125, 163, 174, 244, 255, 306, 321, 351, 371, 374, 422, 652, 691, 698, 733], "ζ = 1/4*": [-24, -20, 8, 17, 28, 39, 44, 51, 81, 128, 164, 173, 244, 254, 306, 321, 351, 374, 375, 423, 653, 693, 698, 733], "ζ = 1/2*": [-30, -24, 12, 26, 37, 48, 48, 71, 79, 136, 168, 171, 243, 254, 306, 321, 352, 374, 384, 426, 653, 698, 699, 732], "ζ = 3/4*": [-33, -14, 15, 32, 40, 48, 54, 60, 108, 143, 163, 171, 242, 253, 305, 320, 353, 375, 394, 427, 653, 699, 706, 732], "ζ = 1": [-34, 12, 15, 33, 41, 47, 55, 56, 123, 146, 155, 173, 241, 253, 305, 320, 353, 375, 399, 427, 653, 699, 709, 731]}}, "density_of_states": {"bin_width_cm-1": 40, "percent_of_modes": [11, 13, 6, 5, 8, 6, 3, 5, 8, 7, 3, 1, 0, 0, 0, 0, 4, 9, 4], "percent_imaginary": 7.7}, "mean_frequency_cm-1": null, "zero_point_energy_meV_per_atom": null, "vibrational_entropy_J_per_K_mol_atoms": null, "isochoric_heat_capacity_J_per_K_mol_atoms": null}, "structure": {"cell": {"a": 6.661, "b": 6.844, "c": 10.677}, "sites": [["Ag", "8b", 0.25, 0.25, 0], ["Hg", "4a", 0, 0, 0.2181], ["Ge", "4a", 0, 0, 0.7631], ["O", "8c", 0, 0.201, 0.658], ["O", "8d", 0.2179, 0, 0.8548]], "relaxed_in": "r²SCAN", "starting_structure": "a calculated one from the Alexandria database"}, "ground_state": {"method": "r²SCAN", "program": "our DFT code", "energy_above_hull_meV_per_atom": 72, "magnetic_order": "none"}, "notes_on_the_results": {"notes": ["There are imaginary modes at 8 of the 8 wavevectors that were calculated. The lowest calculated mode is 34i cm⁻¹ at the zone-boundary point q = (0, 0, 1). It has 74% of its kinetic energy on Ag and 13% on Hg, and moves the atoms mostly along b. Ag moves furthest. So the crystal, as calculated, would distort at 0 K, unless zero-point motion prevents it. Heat can make such a structure stable, which harmonic phonons can't show.", "The sums over the modes don't count as values, since they need every mode to be real. With every imaginary mode, which is 7.7% of all, taken as a real one of the same size, the sums over the zone give a mean frequency of 264 cm⁻¹, a zero-point energy of 49.1 meV per atom, and at 298 K an entropy of 35.4 and a heat capacity of 20.7 J/(K·mol of atoms). The lowest gap in the spectrum runs from 264 to 272 cm⁻¹.", "It's calculated as a metal, without LO–TO splitting, so if the real crystal has a gap, the top of each band of modes may be too low."]}, "run_times": {"this_property": ["Our DFT code, r²SCAN single point (8 atoms, 768 k-points): 79 s on 4 vCPUs (Intel Xeon).", "Our DFT code, r²SCAN single point, 37 runs: from 15 s (8 atoms, 768 k-points) to 72 s (16 atoms, 384 k-points) on 16 vCPUs, summing to 21 min.", "Our DFT code, r²SCAN single point, 123 runs: from 25 s (16 atoms, 384 k-points) to 4.1 min (32 atoms, 480 k-points) on 16 vCPUs (AMD EPYC), summing to 3.2 h.", "phonopy, phonon spectrum and thermal properties from given force constants (8 atoms): 3 s on 4 vCPUs (Intel Xeon).", "phonopy, phonon density of states from given force constants (8 atoms): 2 s on 4 vCPUs (Intel Xeon).", "phonopy, phonon dispersion from given force constants (8 atoms): 1 s on 4 vCPUs (Intel Xeon).", "Together these used 57 vCPU-hours."]}}